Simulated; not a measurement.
{"formula": "Ag2TiTeO6", "space_group": "R3", "property": "elastic stiffness", "method": {"name": "r²SCAN, from the stresses under strains of about 1% with the atoms relaxed, at 0 K", "program": "dft", "known_error": "In our tests of r²SCAN on semiconductors and insulators without moments, the bulk modulus was typically 6% from the measured one (167 crystals), and the shear modulus 4%, mostly too high (57)."}, "notes": ["The constants are the independent ones, in Voigt's notation, with x along a and y in the plane of a and b.", "The values leave out spin–orbit coupling.", "The remaining notes are on the crystal's structure and ground state.", "r²SCAN puts Cu's and Ag's filled d levels too high, so such a compound's gap is typically 0.8 to 1.5 eV too narrow, and can close."], "caution": "Some of these results are doubtful; see the notes after them.", "values": {"bulk_modulus_GPa": null, "shear_modulus_GPa": null, "young_modulus_GPa": null, "poisson_ratio": null, "elastically_stable": null, "elastic_constants_GPa": {"C11": 204, "C12": 121, "C13": 70.6, "C33": 123, "C44": 0.7, "C14": 4.4, "C15": 0.9}, "density_g_per_cm3": 6.15}, "structure": {"cell": {"a": 5.242, "c": 16.59}, "sites": [["Ag", "3a", 0, 0, 0], ["Ag", "3a", 0, 0, 0.2819], ["Ti", "3a", 0, 0, 0.4804], ["Te", "3a", 0, 0, 0.7997], ["O", "9b", 0.0032, 0.3928, 0.0721], ["O", "9b", 0.0588, 0.7121, 0.5368]], "relaxed_in": "r²SCAN", "starting_structure": "a calculated one, made by putting other elements into a structure from the Materials Project or the Crystallography Open Database and relaxing it with the learned potential PET-OMat"}, "ground_state": {"method": "r²SCAN", "program": "dft", "energy_above_hull_meV_per_atom": 0, "magnetic_order": "none"}, "notes_on_the_results": {"notes": ["Hill's mean would give a bulk modulus of 111 GPa and a shear modulus of 13.5 GPa. Those may be far off, and don't count as results, since a strain in the proportions ε₁ = −0.1, ε₂ = 0.1, ε₄ = 1 costs too little to tell whether the crystal is mechanically stable."]}, "run_times": {"this_property": ["r²SCAN relaxation in a fixed cell for the elastic constants, 5 runs (10 atoms, 196 k-points, 5 steps): 26 to 96 s each on 4 vCPUs (Intel Xeon), summing to 5.7 min."]}}